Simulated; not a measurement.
{"formula": "Ag2Mo2O7", "space_group": "P-1", "property": "relaxed structure and ground state", "method": {"name": "PBE+D3", "program": "dft", "in_general": "The crystal is relaxed with density functional theory in a plane-wave PAW code, using PBE+D3, with spin. That is PBE, a GGA functional, with the D3(BJ) correction for dispersion forces. DFT starts from a learned potential's guess (PET-MAD or PET-OMat) where that lies near the starting structure, and from the starting structure too where the guess goes far. A few collinear magnetic orders are tried wherever a moment survives, and the relaxation keeps the starting symmetry unless such an order lowers it. All this is at 0 K, for perfectly ordered crystals, without zero-point energy, spin–orbit coupling or a Hubbard U."}, "structure": {"cell": {"a": 6.081, "b": 7.631, "c": 7.646, "alpha": 111.71, "beta": 91.91, "gamma": 113.35}, "sites": [["Ag", "2i", 0.1889, 0.193, 0.2088], ["Ag", "2i", 0.2305, 0.7238, 0.5431], ["Mo", "2i", 0.2406, 0.7266, 0.0406], ["Mo", "2i", 0.3307, 0.3235, 0.7463], ["O", "2i", 0.0753, 0.3785, 0.8926], ["O", "2i", 0.1354, 0.7411, 0.8304], ["O", "2i", 0.1659, 0.0549, 0.6685], ["O", "2i", 0.2561, 0.3839, 0.5592], ["O", "2i", 0.3544, 0.6466, 0.2683], ["O", "2i", 0.3736, 0.9887, 0.21], ["O", "2i", 0.4949, 0.3375, 0.0373]], "relaxed_in": "PBE+D3", "starting_structure": "a measured one from the Crystallography Open Database", "before_relaxation": {"space_group": "P-1", "cell": {"a": 6.095, "b": 7.501, "c": 7.681, "alpha": 110.4, "beta": 93.3, "gamma": 113.5}, "sites": [["Ag", "2i", 0.2155, 0.2216, 0.2331], ["Ag", "2i", 0.2273, 0.7375, 0.5378], ["Mo", "2i", 0.2421, 0.7284, 0.0444], ["Mo", "2i", 0.3292, 0.3298, 0.7517], ["O", "2i", 0.0767, 0.3845, 0.8954], ["O", "2i", 0.1474, 0.7607, 0.8422], ["O", "2i", 0.1593, 0.0566, 0.6684], ["O", "2i", 0.2477, 0.4015, 0.5714], ["O", "2i", 0.3591, 0.6328, 0.2653], ["O", "2i", 0.3736, 0.9849, 0.2223], ["O", "2i", 0.4912, 0.3297, 0.03]]}}, "values": {"volume_Å3_per_atom": 13.45, "density_g_per_cm3": 5.83, "formation_energy_eV_per_atom": -1.422, "band_gap_eV": 1.68, "least_direct_gap_eV": 1.73, "magnetic_order": "none"}, "measured": ["Measured at an unlisted temperature: a = 6.095 Å, b = 7.501 Å, c = 7.681 Å, α = 110.40°, β = 93.30° and γ = 113.50° (Journal of the Chemical Society. Dalton Transactions, Inorganic Chemistry, page 1316, 1976; COD 4027813). The relaxed volume is 0.7% larger. In the measured cell, the relaxed fractional coordinates put every atom within 0.22 Å of its measured place."], "notes_on_the_results": {"notes": ["Relaxed Ag₂Mo₂O₇: space group P-1, 22 atoms in the primitive cell, 13.45 Å³ per atom, 5.83 g/cm³", "Neighbours: Ag1 has 5 O at 2.26 to 2.71 Å [distorted AgO₅ square pyramid; 1 more O at 3.04 Å]. Ag2 has 6 O (2 at 2.21 to 2.26 and 4 at 2.55 to 2.74 Å, the nearest two 165° apart). Mo1 has 6 O (4 at 1.75 to 1.93 and 2 at 2.22 Å) [MoO₆ octahedron, uneven bonds, angles 73 to 106°]. Mo2 has 6 O at 1.73 to 2.36 Å [MoO₆ octahedron, uneven bonds, angles 72 to 107°]. O1 has 3 Mo (1 at 1.93, 1 at 2.03 and 1 at 2.22 Å). O2 has 1 Mo at 1.77 Å and 2 Ag at 2.26 Å. O3 has 1 Mo at 1.73 Å and 2 Ag at 2.55 and 2.71 Å. O4 has 1 Mo at 1.75 Å and 3 Ag (1 at 2.46, 1 at 2.71 and 1 at 2.74 Å). O5 has 2 Mo at 1.85 and 2.22 Å and 1 Ag at 2.21 Å. O6 has 1 Mo at 1.75 Å and 2 Ag at 2.26 and 2.57 Å. O7 has 3 Mo (1 at 1.91, 1 at 2.26 and 1 at 2.36 Å) and 1 Ag at 2.45 Å. The shortest Mo–Mo distance is 3.25 Å, Ag–Ag 3.25 Å and Ag–Mo 3.46 Å.", "DFT ends in this structure both from the starting structure and from a learned potential's guess.", "Formation energy: −1.422 eV per atom, from fcc Ag (space group Fm-3m), bcc Mo (space group Im-3m) and O₂ molecules.", "Magnetism: no moments survive from a start with parallel spins.", "Band gap (PBE+D3): 1.68 eV, indirect, from the zone-boundary point k = (0.5, 0, −0.5) to a point near k = (0.43, −0.33, 0.53). The least direct gap is 1.73 eV, at a point near k = (−0.46, 0.18, 0.46). Here k is in the reciprocal axes of the conventional cell."]}, "run_times": {"this_calculation": ["The learned potential PET-MAD, first guess at the structure, which DFT may not use (22 atoms): 15 s on 4 vCPUs (AMD EPYC).", "PBE+D3 single point, 2 runs (22 atoms, 36 k-points, spin-polarised): 27 s each on 4 vCPUs (AMD EPYC).", "PBE+D3 single point (22 atoms, 150 k-points): 16 s on 16 vCPUs (Intel Xeon).", "PBE+D3 relaxation, 2 runs (22 atoms): 13 s (36 k-points, 10 steps) and 14 s (24 k-points, 8 steps) on 16 vCPUs (Intel Xeon).", "PBE+D3 single point with band energies, 2 runs (22 atoms, 36 k-points): 7 s (bands at 61 k-points) and 10 s (bands at 156 k-points) on 16 vCPUs (AMD EPYC).", "s-dftd3, D3 dispersion energies at several volumes (22 atoms): 1 s on 4 vCPUs (AMD EPYC).", "Together these used 21 vCPU-minutes."]}}